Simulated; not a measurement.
{"material": "amorphous SiO₂/largely crystalline HfO₂ with an oxide layer of 75% B and 25% Lu", "family": "dipole layers between amorphous silica and largely crystalline hafnia", "design": {"dopant": "Lu", "codopant": "B", "share": 75}, "added_cations_1e14_per_cm2": {"B": 5.44, "Lu": 1.81}, "method": "Learned potentials made this structure. NEP89 quenched the two films, and PET-MAD relaxed them, and then, with every mass set to 25 u, melted the middle of the stack at 5000 K, held it at 3200 K for 4.5 ps, cooled it to 1400 K in 9 ps and then to 100 K, and relaxed it. r²SCAN at 500 eV (PAW, Γ point, dipole correction) then relaxed it for up to 12 steps, towards 0.12 eV/Å. Atoms tagged 0 stayed where the potentials put them, and those tagged 2 moved as one body. The undoped stacks' and crystalline oxides' values were calculated beforehand in the DFT code, with the same PAW files. A threshold shift is the vacuum step of a blank, which is the same stack with a layer of HfO₂, less this stack's.", "check_against_measurements": "This method missed its check: for six elements, differences between mean shifts were 0.32 V off, where 0.25 was allowed and predicting no change gives 0.44. That supports a large change's direction, and not its size. The other quantities are unchecked. No measured shift was compared for B. No measured shift was compared for Lu.", "limits": "There is no silicon channel, gate metal or fixed charge, and the layer was put at the interface by hand. The potentials have no explicit long-range electrostatics. PET-MAD's energies favour large dipoles more than r²SCAN's do, so it probably exaggerates differences between layers. The slab's free faces can set its gap. The melt's height is fixed by an assumed volume for each oxide, which the added thickness mostly repeats.", "note": "This is one small glass. Its step scatters from glass to glass by 0.6 to 1.2 V, depending on the layer, so only the mean of many is a prediction. A state's shares are as the DFT code divides it among the atoms, and another division would give other shares.", "zero_of_the_shifts": "The blank only adds HfO₂ to HfO₂, which should shift nothing, yet its vacuum step lies 0.26 ± 0.05 V from that of the stack with no layer, for an unknown cause. So the zero of these shifts is unsure by about that much, and those from the blank were mostly more negative than the measured ones. This layer's mean shift is negative from the blank and positive from the stack with no layer, so the calculation doesn't show which way it moves a threshold.", "threshold_shift_of_all_cells_V": {"mean": -0.133, "standard_error": 0.079, "cells": 128, "mean_from_the_stack_with_no_layer": 0.132}, "r2SCAN": {"vacuum_step_hafnia_less_silica_eV": -1.287, "slab_gap_eV": 4.178, "highest_filled_state_shares": {"O": 0.95, "Si": 0.0, "Hf": 0.03, "B": 0.01, "Lu": 0.0}, "lowest_empty_state_shares": {"O": 0.41, "Si": 0.0, "Hf": 0.57, "B": 0.02, "Lu": 0.0}, "threshold_shift_V": -0.34, "largest_force_left_eV_per_angstrom": 0.332, "dopants": {"B": {"effective_coordination_number": 2.98, "oxygen_bond_angstrom": 1.376, "share_of_its_oxygens_on_Si": 0.22, "share_of_its_oxygens_on_Hf": 0.78}, "Lu": {"effective_coordination_number": 5.15, "oxygen_bond_angstrom": 2.211, "share_of_its_oxygens_on_Si": 0.36, "share_of_its_oxygens_on_Hf": 0.64}}, "Si_O_Si_bridges": 42, "oxygens_on_one_Si": 12, "O_O_bonds": 0}, "structure_from_the_learned_potentials": {"cell_angstrom": [10.5, 10.5, 29.0], "elements": "O O O Si O Si Si Si O O O O O O Si O Si Si O O O O O O Si O Si O O Si Si Si O Si O O O Si Si O O O O O O O O Si O O O Si O Si O O O O O O Si O Si O Si O Si O Si O Si O O O O O O O Hf O O O O O O Hf Hf Hf O Hf O Hf O O Hf O O O O O O O O O O Hf O O Hf O O O O Hf O Hf Hf O O O O Hf O Hf O O Hf O O O Hf Hf O O Hf Hf Hf Hf O Hf Hf O O Hf O B B B O Lu O O O O O O B B O O O Lu B O", "tags": "10100011111111100111100011000101010111110011101110101110000000100111000011211211212212221111122212121121122211221111222221211221111121222221222111111111111111111111", "positions_angstrom": [[7.368, 6.66, 10.852], [4.009, 0.845, 5.905], [3.161, 10.015, 19.272], [4.506, 9.771, 6.02], [3.148, 3.468, 6.372], [2.521, 4.906, 6.969], [3.486, 5.141, 9.941], [9.252, 2.947, 9.414], [3.937, 1.825, 12.881], [9.23, 5.154, 15.286], [7.456, 9.102, 11.998], [3.849, 6.544, 13.794], [0.517, 5.294, 11.02], [5.207, 7.821, 11.617], [5.387, 1.547, 12.222], [4.399, 2.02, 8.265], [7.486, 9.611, 6.211], [4.63, 1.026, 9.584], [0.984, 3.207, 12.623], [3.261, 0.457, 10.278], [5.247, 10.376, 12.386], [7.993, 0.663, 6.07], [10.472, 0.589, 6.454], [8.596, 8.468, 5.797], [8.333, 7.89, 11.365], [5.043, 5.343, 10.393], [9.773, 7.464, 6.353], [3.448, 8.718, 5.308], [9.188, 4.302, 8.482], [2.637, 7.561, 13.722], [3.411, 1.947, 6.967], [7.828, 4.662, 14.582], [0.634, 7.739, 5.463], [0.37, 1.851, 13.365], [2.069, 1.305, 7.626], [1.821, 7.498, 15.151], [1.405, 6.992, 12.78], [5.968, 8.922, 12.559], [1.12, 3.766, 11.093], [8.266, 2.926, 10.714], [2.666, 6.396, 6.26], [0.243, 10.16, 8.85], [8.912, 8.624, 10.049], [2.682, 3.866, 10.589], [2.585, 1.958, 16.051], [9.349, 5.873, 6.28], [5.672, 10.226, 9.62], [1.316, 6.701, 11.161], [0.83, 7.972, 10.313], [8.902, 1.745, 8.348], [5.369, 1.994, 10.668], [9.834, 4.478, 6.994], [2.803, 6.464, 10.588], [8.151, 2.75, 12.332], [0.26, 2.856, 10.055], [1.863, 9.152, 7.149], [10.144, 7.732, 7.93], [6.03, 9.548, 5.438], [9.42, 3.087, 6.188], [0.948, 4.583, 7.142], [9.185, 1.55, 6.748], [3.348, 5.159, 8.326], [5.8, 6.779, 10.48], [7.209, 9.273, 7.774], [2.166, 7.961, 6.034], [6.755, 2.079, 12.827], [10.297, 8.645, 9.256], [9.304, 1.814, 12.956], [1.078, 0.036, 7.51], [4.611, 9.432, 7.617], [5.838, 8.989, 8.572], [5.655, 7.423, 8.96], [5.644, 2.422, 17.109], [8.132, 7.978, 15.434], [1.613, 4.321, 23.639], [7.026, 8.862, 17.902], [3.236, 1.894, 18.901], [4.052, 0.812, 23.689], [0.967, 9.799, 18.729], [0.498, 1.689, 14.983], [1.648, 2.574, 21.682], [9.494, 9.331, 18.552], [1.612, 0.821, 23.635], [6.864, 7.815, 23.64], [7.527, 0.667, 19.221], [5.489, 4.315, 22.166], [0.241, 4.317, 22.164], [8.157, 6.064, 23.264], [0.497, 0.92, 19.937], [7.0, 2.662, 19.609], [7.871, 2.561, 17.469], [1.292, 6.214, 19.472], [10.455, 8.166, 16.207], [4.054, 4.314, 23.69], [5.489, 0.813, 22.167], [9.302, 0.816, 23.691], [3.056, 4.589, 18.592], [1.65, 9.565, 21.681], [5.153, 5.858, 18.289], [9.305, 4.316, 23.689], [0.685, 7.966, 20.017], [3.233, 6.85, 19.152], [9.62, 2.568, 21.874], [4.884, 10.295, 17.477], [8.237, 4.176, 19.487], [8.156, 9.563, 23.265], [9.626, 9.569, 21.876], [4.372, 2.563, 21.876], [7.731, 9.175, 19.801], [0.548, 4.392, 20.092], [6.899, 6.066, 21.68], [9.624, 6.066, 21.87], [10.442, 6.203, 17.964], [2.944, 0.216, 12.22], [7.188, 10.172, 15.485], [1.398, 2.637, 19.47], [8.154, 2.566, 23.266], [4.374, 9.562, 21.873], [6.9, 9.56, 21.683], [6.864, 4.318, 23.636], [1.614, 7.814, 23.633], [4.997, 6.231, 15.337], [1.65, 6.062, 21.677], [8.881, 7.616, 17.493], [4.641, 7.729, 16.524], [4.374, 6.063, 21.873], [0.238, 0.819, 22.166], [6.157, 8.496, 14.124], [5.089, 0.897, 20.01], [5.808, 7.953, 19.941], [4.48, 8.49, 18.302], [6.699, 0.28, 17.292], [9.306, 7.814, 23.686], [7.08, 3.452, 15.413], [0.241, 7.815, 22.161], [5.492, 7.813, 22.166], [2.905, 6.063, 23.262], [2.904, 2.565, 23.265], [4.054, 7.813, 23.69], [6.883, 5.882, 19.432], [2.905, 9.562, 23.264], [6.898, 2.564, 21.683], [6.861, 0.814, 23.636], [3.669, 3.128, 17.116], [6.729, 5.805, 14.513], [1.333, 1.37, 16.078], [3.877, 0.71, 19.392], [3.878, 5.704, 18.698], [8.204, 4.182, 13.079], [9.942, 7.01, 14.387], [4.13, 4.588, 15.945], [0.998, 0.492, 17.073], [5.732, 4.145, 20.051], [9.33, 7.363, 12.476], [1.105, 0.609, 12.656], [8.382, 7.305, 19.629], [7.188, 8.886, 15.016], [1.318, 8.072, 16.326], [1.993, 8.425, 17.431], [0.7, 3.185, 17.759], [7.74, 5.922, 17.571], [9.43, 4.33, 17.584], [6.865, 2.914, 16.617], [3.036, 9.02, 13.24]]}, "structure_after_r2SCAN": {"cell_angstrom": [10.5, 10.5, 29.0], "elements": "O O O Si O Si Si Si O O O O O O Si O Si Si O O O O O O Si O Si O O Si Si Si O Si O O O Si Si O O O O O O O O Si O O O Si O Si O O O O O O Si O Si O Si O Si O Si O Si O O O O O O O Hf O O O O O O Hf Hf Hf O Hf O Hf O O Hf O O O O O O O O O O Hf O O Hf O O O O Hf O Hf Hf O O O O Hf O Hf O O Hf O O O Hf Hf O O Hf Hf Hf Hf O Hf Hf O O Hf O B B B O Lu O O O O O O B B O O O Lu B O", "tags": "10100011111111100111100011000101010111110011101110101110000000100111000011211211212212221111122212121121122211221111222221211221111121222221222111111111111111111111", "positions_angstrom": [[7.311, 6.704, 10.893], [4.009, 0.845, 5.905], [2.955, 10.581, 18.953], [4.506, 9.771, 6.02], [3.148, 3.468, 6.372], [2.521, 4.906, 6.969], [3.454, 5.18, 9.942], [9.212, 2.954, 9.402], [3.856, 1.951, 12.833], [9.126, 5.477, 14.958], [7.415, 9.178, 11.927], [3.955, 6.81, 13.774], [0.477, 5.385, 10.99], [5.138, 7.942, 11.539], [5.308, 1.669, 12.191], [4.399, 2.02, 8.265], [7.486, 9.611, 6.211], [4.63, 1.034, 9.571], [0.902, 3.335, 12.613], [3.239, 0.491, 10.233], [5.19, 10.506, 12.3], [7.993, 0.663, 6.07], [10.472, 0.589, 6.454], [8.596, 8.468, 5.797], [8.282, 7.955, 11.307], [4.994, 5.385, 10.44], [9.773, 7.464, 6.353], [3.448, 8.718, 5.308], [9.188, 4.302, 8.482], [2.68, 7.711, 13.694], [3.411, 1.947, 6.967], [7.724, 5.073, 14.205], [0.634, 7.739, 5.463], [0.251, 1.966, 13.269], [2.069, 1.305, 7.626], [1.793, 7.676, 15.093], [1.464, 7.071, 12.754], [5.905, 9.051, 12.457], [1.06, 3.856, 11.081], [8.14, 2.934, 10.615], [2.666, 6.396, 6.26], [0.243, 10.16, 8.85], [8.837, 8.642, 9.961], [2.623, 3.926, 10.589], [2.44, 2.262, 15.774], [9.349, 5.873, 6.28], [5.674, 10.241, 9.608], [1.298, 6.775, 11.14], [0.795, 8.051, 10.321], [8.902, 1.745, 8.348], [5.335, 2.054, 10.626], [9.834, 4.478, 6.994], [2.764, 6.529, 10.514], [8.039, 2.842, 12.229], [0.197, 2.901, 10.089], [1.863, 9.152, 7.149], [10.144, 7.732, 7.93], [6.03, 9.548, 5.438], [9.42, 3.087, 6.188], [0.948, 4.583, 7.142], [9.185, 1.55, 6.748], [3.348, 5.159, 8.326], [5.752, 6.822, 10.496], [7.209, 9.273, 7.774], [2.166, 7.961, 6.034], [6.647, 2.251, 12.82], [10.259, 8.665, 9.244], [9.196, 1.919, 12.842], [1.078, 0.036, 7.51], [4.611, 9.432, 7.617], [5.838, 8.989, 8.572], [5.655, 7.423, 8.96], [5.557, 2.968, 17.022], [8.208, 8.354, 15.12], [1.278, 4.682, 23.177], [7.029, 9.291, 17.442], [3.01, 2.45, 18.572], [3.717, 1.173, 23.227], [0.807, 10.103, 18.618], [0.308, 1.806, 14.878], [1.313, 2.936, 21.22], [9.33, 9.709, 18.319], [1.277, 1.182, 23.173], [6.529, 8.177, 23.178], [7.288, 1.057, 18.853], [5.154, 4.676, 21.704], [-0.094, 4.679, 21.701], [7.822, 6.425, 22.801], [0.135, 1.274, 19.59], [6.536, 2.987, 19.138], [7.809, 2.667, 16.811], [1.13, 6.458, 19.025], [10.479, 8.658, 16.037], [3.719, 4.675, 23.228], [5.154, 1.174, 21.705], [8.967, 1.178, 23.229], [2.654, 5.035, 17.95], [1.315, 9.927, 21.219], [4.882, 5.942, 17.607], [8.97, 4.677, 23.227], [0.508, 8.229, 19.568], [3.117, 7.148, 18.734], [9.286, 2.93, 21.411], [4.84, 10.749, 17.062], [7.781, 4.512, 18.835], [7.821, 9.925, 22.803], [9.291, 9.93, 21.414], [4.037, 2.925, 21.414], [7.528, 9.564, 19.395], [0.267, 4.699, 19.62], [6.564, 6.428, 21.218], [9.289, 6.428, 21.408], [10.233, 6.517, 17.548], [2.861, 0.358, 12.162], [7.252, 10.54, 15.055], [1.042, 2.923, 18.954], [7.82, 2.927, 22.804], [4.039, 9.924, 21.411], [6.565, 9.922, 21.22], [6.529, 4.679, 23.174], [1.279, 8.176, 23.171], [5.162, 6.435, 15.297], [1.315, 6.424, 21.215], [8.774, 8.037, 17.17], [4.52, 8.065, 16.228], [4.039, 6.425, 21.411], [-0.097, 1.181, 21.704], [6.083, 8.754, 14.038], [4.882, 1.418, 19.571], [5.511, 8.322, 19.377], [4.161, 9.032, 17.83], [6.707, 0.66, 16.835], [8.971, 8.175, 23.224], [6.798, 4.131, 15.242], [-0.094, 8.176, 21.699], [5.157, 8.174, 21.704], [2.57, 6.424, 22.8], [2.569, 2.926, 22.802], [3.719, 8.174, 23.228], [6.559, 6.266, 18.92], [2.57, 9.924, 22.802], [6.563, 2.925, 21.221], [6.526, 1.176, 23.174], [3.518, 3.546, 16.7], [6.708, 6.26, 13.992], [1.196, 1.675, 15.944], [3.637, 1.272, 19.012], [3.619, 6.035, 18.115], [8.135, 4.32, 12.85], [10.028, 7.325, 14.246], [4.074, 4.785, 15.393], [0.922, 0.927, 17.057], [5.361, 4.577, 19.636], [9.384, 7.472, 12.336], [1.008, 0.74, 12.558], [8.098, 7.644, 19.223], [7.211, 9.219, 14.722], [1.318, 8.469, 16.145], [2.038, 8.925, 17.19], [0.345, 3.525, 17.276], [7.416, 6.441, 17.06], [9.151, 4.694, 17.103], [6.726, 3.295, 16.294], [2.936, 9.195, 13.199]]}, "run_times": ["melt and quench of 2 cells with the learned potential PET-MAD, 64 runs (164 atoms): 1,990 to 3,538 s each on 4 vCPUs (AMD EPYC, Intel Xeon).", "r²SCAN relaxation, 128 runs (164 atoms): 103 to 1,039 s each on 16 vCPUs (AMD EPYC, Intel Xeon).", "HSE06 single point, 4 runs (164 atoms): 439 to 869 s each on 16 vCPUs (AMD EPYC, Intel Xeon)."]}